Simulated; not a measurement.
{"series": "Ions by the loss of X from S(O)X, in the gas", "what_changes": "the ligand X", "about": "These values are gathered from the members' own records, and the series may have further members that aren't given here. A pair of members is compared in the methods that have both. The methods disagree on it if two put it in opposite orders, each by more than any stated margin, and it's otherwise too close to tell if one is within that margin. Signs are counted likewise. A percentage is null where the mean size is within the margin. Agreement between methods doesn't show that they're right.", "quantities": [{"quantity": "the threshold at 0 K of dissociative attachment, with the electron on what is lost, in eV", "methods_and_checks": ["A threshold is the least energy that an electron has to bring for the parts at rest, with no barrier or resonance calculated, and a negative one means that the step gives out energy. Single points in PySCF, in a triple-zeta basis with diffuse functions (quadruple zeta for CCSD(T)), on ωB97X-D3(BJ) structures, with a shared spin–orbit shift and, unless the value is vertical, zero-point energy. A member may never have been made. Each ion has the lowest form that any start reached. Other isomers weren't searched for, and may lie lower. Thresholds of attachment aren't checked against measurements."], "members": [{"member": "e⁻ + S(O)H → SO + H⁻ (X = H)", "ωB97M-V": 1.74, "PBE0-D3(BJ)": 1.85, "r²SCAN-D4": 1.73, "B2GP-PLYP-D3(BJ)": 1.83, "CCSD(T)": 1.73}, {"member": "e⁻ + SOF → SO + F⁻ (X = F)", "ωB97M-V": 0.38, "PBE0-D3(BJ)": 0.4, "r²SCAN-D4": 0.39, "B2GP-PLYP-D3(BJ)": 0.18, "CCSD(T)": 0.26}, {"member": "e⁻ + SOCl → SO + Cl⁻ (X = Cl)", "ωB97M-V": -1.21, "PBE0-D3(BJ)": -1.09, "r²SCAN-D4": -1.11, "B2GP-PLYP-D3(BJ)": -1.3, "CCSD(T)": -1.27}, {"member": "e⁻ + SOBr → SO + Br⁻ (X = Br)", "ωB97M-V": -1.5, "PBE0-D3(BJ)": -1.35, "r²SCAN-D4": -1.36, "B2GP-PLYP-D3(BJ)": -1.54, "CCSD(T)": -1.54}, {"member": "e⁻ + SO(OH) → SO + OH⁻ (X = OH, hydroxo)", "ωB97M-V": 1.22, "PBE0-D3(BJ)": 1.29, "r²SCAN-D4": 1.2, "B2GP-PLYP-D3(BJ)": 1.04, "CCSD(T)": 1.06}], "agreement": {"margin": 0.05, "all methods": {"on_each_member's_sign": {"agree": 5, "disagree": 0}, "on_each_pair's_order": {"agree": 10, "disagree": 0}}, "PBE0-D3(BJ) against ωB97M-V": {"on_each_member's_sign": {"agree": 5, "disagree": 0}, "on_each_pair's_order": {"agree": 10, "disagree": 0}, "mean_difference": 0.094, "mean_absolute_difference_as_percent_of_the_mean_size": 7.8, "mean_absolute_difference_in_changes_between_members_as_percent_of_their_mean_size": 3.5}, "r²SCAN-D4 against ωB97M-V": {"on_each_member's_sign": {"agree": 5, "disagree": 0}, "on_each_pair's_order": {"agree": 10, "disagree": 0}, "mean_difference": 0.044, "mean_absolute_difference_as_percent_of_the_mean_size": 4.6, "mean_absolute_difference_in_changes_between_members_as_percent_of_their_mean_size": 4.8}, "B2GP-PLYP-D3(BJ) against ωB97M-V": {"on_each_member's_sign": {"agree": 5, "disagree": 0}, "on_each_pair's_order": {"agree": 10, "disagree": 0}, "mean_difference": -0.084, "mean_absolute_difference_as_percent_of_the_mean_size": 9.9, "mean_absolute_difference_in_changes_between_members_as_percent_of_their_mean_size": 8.1}, "CCSD(T) against ωB97M-V": {"on_each_member's_sign": {"agree": 5, "disagree": 0}, "on_each_pair's_order": {"agree": 10, "disagree": 0}, "mean_difference": -0.078, "mean_absolute_difference_as_percent_of_the_mean_size": 6.4, "mean_absolute_difference_in_changes_between_members_as_percent_of_their_mean_size": 4.3}}}, {"quantity": "the threshold at 0 K of dissociative ionisation, in eV", "methods_and_checks": ["A threshold is the least energy that an electron has to bring for the parts at rest, with no barrier or resonance calculated, and a negative one means that the step gives out energy. Single points in PySCF, in a triple-zeta basis with diffuse functions (quadruple zeta for CCSD(T)), on ωB97X-D3(BJ) structures, with a shared spin–orbit shift and, unless the value is vertical, zero-point energy. A member may never have been made. Each ion has the lowest form that any start reached. Other isomers weren't searched for, and may lie lower. The check that follows covers only the members that are marked as within it. On 16 measured thresholds of dissociative ionisation (of halomethanes, three hydrides and three carbonyls), ωB97M-V is off by a mean of 0.25 eV (2.1%), which passes the limit of 3% that was set beforehand, as do its trends."], "members": [{"member": "e⁻ + S(O)H → SO⁺ + H + 2 e⁻ (X = H)", "ωB97M-V": 12.8, "PBE0-D3(BJ)": 12.97, "r²SCAN-D4": 12.99, "B2GP-PLYP-D3(BJ)": 12.65, "CCSD(T)": 12.71}, {"member": "e⁻ + SOF → SO⁺ + F + 2 e⁻ (X = F)", "ωB97M-V": 14.01, "PBE0-D3(BJ)": 14.15, "r²SCAN-D4": 14.26, "B2GP-PLYP-D3(BJ)": 13.86, "CCSD(T)": 13.86}, {"member": "e⁻ + SOCl → SO⁺ + Cl + 2 e⁻ (X = Cl)", "ωB97M-V": 12.67, "PBE0-D3(BJ)": 12.96, "r²SCAN-D4": 13.03, "B2GP-PLYP-D3(BJ)": 12.53, "CCSD(T)": 12.51}, {"member": "e⁻ + SOBr → SO⁺ + Br + 2 e⁻ (X = Br)", "ωB97M-V": 12.03, "PBE0-D3(BJ)": 12.44, "r²SCAN-D4": 12.54, "B2GP-PLYP-D3(BJ)": 12.01, "CCSD(T)": 11.97}, {"member": "e⁻ + SO(OH) → SO⁺ + OH + 2 e⁻ (X = OH, hydroxo)", "ωB97M-V": 13.22, "PBE0-D3(BJ)": 13.39, "r²SCAN-D4": 13.39, "B2GP-PLYP-D3(BJ)": 13.09, "CCSD(T)": 13.09}], "agreement": {"margin": 0.05, "all methods": {"on_each_member's_sign": {"agree": 5, "disagree": 0}, "on_each_pair's_order": {"agree": 9, "disagree": 0, "too_close_to_tell": 1}}, "PBE0-D3(BJ) against ωB97M-V": {"on_each_member's_sign": {"agree": 5, "disagree": 0}, "on_each_pair's_order": {"agree": 9, "disagree": 0, "too_close_to_tell": 1}, "mean_difference": 0.236, "mean_absolute_difference_as_percent_of_the_mean_size": 1.8, "mean_absolute_difference_in_changes_between_members_as_percent_of_their_mean_size": 14.6}, "r²SCAN-D4 against ωB97M-V": {"on_each_member's_sign": {"agree": 5, "disagree": 0}, "on_each_pair's_order": {"agree": 9, "disagree": 0, "too_close_to_tell": 1}, "mean_difference": 0.296, "mean_absolute_difference_as_percent_of_the_mean_size": 2.3, "mean_absolute_difference_in_changes_between_members_as_percent_of_their_mean_size": 18.8}, "B2GP-PLYP-D3(BJ) against ωB97M-V": {"on_each_member's_sign": {"agree": 5, "disagree": 0}, "on_each_pair's_order": {"agree": 10, "disagree": 0}, "mean_difference": -0.118, "mean_absolute_difference_as_percent_of_the_mean_size": 0.9, "mean_absolute_difference_in_changes_between_members_as_percent_of_their_mean_size": 6.2}, "CCSD(T) against ωB97M-V": {"on_each_member's_sign": {"agree": 5, "disagree": 0}, "on_each_pair's_order": {"agree": 10, "disagree": 0}, "mean_difference": -0.118, "mean_absolute_difference_as_percent_of_the_mean_size": 0.9, "mean_absolute_difference_in_changes_between_members_as_percent_of_their_mean_size": 5.8}}}, {"quantity": "the threshold at 0 K of dissociative attachment, with the electron on what remains, in eV", "methods_and_checks": ["A threshold is the least energy that an electron has to bring for the parts at rest, with no barrier or resonance calculated, and a negative one means that the step gives out energy. Single points in PySCF, in a triple-zeta basis with diffuse functions (quadruple zeta for CCSD(T)), on ωB97X-D3(BJ) structures, with a shared spin–orbit shift and, unless the value is vertical, zero-point energy. A member may never have been made. Each ion has the lowest form that any start reached. Other isomers weren't searched for, and may lie lower. Thresholds of attachment aren't checked against measurements."], "members": [{"member": "e⁻ + S(O)H → SO⁻ + H (X = H)", "ωB97M-V": 1.38, "PBE0-D3(BJ)": 1.38, "r²SCAN-D4": 1.42, "B2GP-PLYP-D3(BJ)": 1.32, "CCSD(T)": 1.37}, {"member": "e⁻ + SOF → SO⁻ + F (X = F)", "ωB97M-V": 2.59, "PBE0-D3(BJ)": 2.56, "r²SCAN-D4": 2.69, "B2GP-PLYP-D3(BJ)": 2.52, "CCSD(T)": 2.52}, {"member": "e⁻ + SOCl → SO⁻ + Cl (X = Cl)", "ωB97M-V": 1.25, "PBE0-D3(BJ)": 1.38, "r²SCAN-D4": 1.47, "B2GP-PLYP-D3(BJ)": 1.19, "CCSD(T)": 1.17}, {"member": "e⁻ + SOBr → SO⁻ + Br (X = Br)", "ωB97M-V": 0.61, "PBE0-D3(BJ)": 0.86, "r²SCAN-D4": 0.98, "B2GP-PLYP-D3(BJ)": 0.68, "CCSD(T)": 0.63}, {"member": "e⁻ + SO(OH) → SO⁻ + OH (X = OH, hydroxo)", "ωB97M-V": 1.79, "PBE0-D3(BJ)": 1.81, "r²SCAN-D4": 1.83, "B2GP-PLYP-D3(BJ)": 1.76, "CCSD(T)": 1.75}], "agreement": {"margin": 0.05, "all methods": {"on_each_member's_sign": {"agree": 5, "disagree": 0}, "on_each_pair's_order": {"agree": 9, "disagree": 0, "too_close_to_tell": 1}}, "PBE0-D3(BJ) against ωB97M-V": {"on_each_member's_sign": {"agree": 5, "disagree": 0}, "on_each_pair's_order": {"agree": 9, "disagree": 0, "too_close_to_tell": 1}, "mean_difference": 0.074, "mean_absolute_difference_as_percent_of_the_mean_size": 5.6, "mean_absolute_difference_in_changes_between_members_as_percent_of_their_mean_size": 15.3}, "r²SCAN-D4 against ωB97M-V": {"on_each_member's_sign": {"agree": 5, "disagree": 0}, "on_each_pair's_order": {"agree": 9, "disagree": 0, "too_close_to_tell": 1}, "mean_difference": 0.154, "mean_absolute_difference_as_percent_of_the_mean_size": 10.1, "mean_absolute_difference_in_changes_between_members_as_percent_of_their_mean_size": 18.7}, "B2GP-PLYP-D3(BJ) against ωB97M-V": {"on_each_member's_sign": {"agree": 5, "disagree": 0}, "on_each_pair's_order": {"agree": 10, "disagree": 0}, "mean_difference": -0.03, "mean_absolute_difference_as_percent_of_the_mean_size": 3.8, "mean_absolute_difference_in_changes_between_members_as_percent_of_their_mean_size": 6.9}, "CCSD(T) against ωB97M-V": {"on_each_member's_sign": {"agree": 5, "disagree": 0}, "on_each_pair's_order": {"agree": 10, "disagree": 0}, "mean_difference": -0.036, "mean_absolute_difference_as_percent_of_the_mean_size": 2.9, "mean_absolute_difference_in_changes_between_members_as_percent_of_their_mean_size": 5.8}}}]}